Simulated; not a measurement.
{"formula": "K2HfBr6", "space_group": "P2_1/c", "property": "band gap", "method": {"name": "HSE06, without phonons or spin–orbit coupling, but for the values that name the coupling", "program": "dft"}, "notes": ["The change that spin–orbit coupling makes to the gap is from HSE06 made self-consistent with it."], "structure": {"cell": {"a": 7.289, "b": 7.616, "c": 12.62, "beta": 124.66}, "sites": [["K", "4e", 0.2724, 0.0694, 0.7505], ["Hf", "2a", 0, 0, 0], ["Br", "4e", 0.1728, 0.0068, 0.2462], ["Br", "4e", 0.2257, 0.7138, 0.0335], ["Br", "4e", 0.3299, 0.1927, 0.0381]], "relaxed_in": "r²SCAN+rVV10", "starting_structure": "a calculated one from the Alexandria database"}, "values": {"band_gap_eV": 4.53, "gap_type": "direct", "valence_top_at": "Γ", "conduction_bottom_at": "Γ", "least_direct_gap_eV": 4.53, "band_gap_with_spin_orbit_eV": 4.31, "least_direct_gap_with_spin_orbit_eV": 4.31}, "ground_state": {"method": "r²SCAN+rVV10", "program": "dft", "energy_above_hull_meV_per_atom": 0, "band_gap_eV": 3.75, "band_gap_with_spin_orbit_eV": 3.56, "magnetic_order": "none"}, "notes_on_the_results": {"notes": ["The remaining notes are on the crystal's structure and ground state.", "An estimate puts this formula's other structure higher. It rests on a stored DFT result in the DFT code's r²SCAN, shifted by a fit to the scale of the DFT code's r²SCAN+rVV10. Only the shift depends on a structure that a learned potential relaxed."], "on_the_method": {"known_error": "In our tests on ten ionic halides to which it gave 4 to 6 eV, HSE06 was 1.1 to 2.6 eV narrower than the measured band gap."}}, "run_times": {"this_property": ["HSE06 single point with band energies (18 atoms, 12 k-points, bands at 8 k-points): 25 s on 16 vCPUs (AMD EPYC).", "HSE06 single point (18 atoms, 8 k-points): 10 s on 16 vCPUs (AMD EPYC).", "HSE06+SOC single point (18 atoms, 8 k-points): 85 s on 16 vCPUs (AMD EPYC).", "Together these used 32 vCPU-minutes."]}}